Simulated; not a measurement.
{"material": "amorphous Ti₀.₈Nd₀.₂O₁.₉ on GaN", "family": "amorphous insulators on GaN and silicon carbide", "design": {"channel": "GaN", "host": "Ti", "guest": "Nd", "share": 0.2, "nitrogen": 0}, "what": "one periodic stack of amorphous Ti₀.₈Nd₀.₂O₁.₉ and GaN(0001), with two interfaces", "formula": "Ga120Nd8Ti32H18N120O85", "method": "Quenched from the melt with the learned potential PET-MAD, and partly relaxed in r²SCAN (our DFT code) with the channel's inner planes held. The barriers use this stack's line-up, HSE06 edges for the channel, and dielectric-dependent PBE0 edges for the vibrating glass. The channel is two mirrored halves, whose backs are capped with hydrogen and face each other across a gap.", "check_against_measurements": {"summary": "Barriers for holes were compared with 18 photoemission values from three groups, mostly of simple oxides on GaN. A change of insulator within one group's values was 0.63 eV off, against 1.03 eV for predicting no change, but among the metal oxides alone it was hardly better than predicting no change. Barriers for electrons failed the same check (1.6 eV off, no better than no change), and oxynitrides, the interface's own dipole and the other properties are unchecked.", "properties": {"barrier for holes": {"bar": "missed, with an error in a change of 0.63 eV, where 0.5 was allowed and predicting no change gives 1.03", "least_change_taken_as_resolved": "0.65 eV"}}, "failed": {"barrier for electrons": "an error in a change of 1.63 eV, against a bar of 0.50 and 1.60 for predicting no change"}}, "known_limit": "Against 12 measured cases on GaN and SiC, ten of this method's conduction edges were within about 0.8 eV, as often high as low. MgO's was about 3 eV too low, and that of an oxide of Al and Ti 1.5 eV too high. So a change in the barrier for electrons between insulators was no better than predicting none. Where our DFT code holds a lanthanide's 4f shell in the core, it uses pslibrary's PAW files with an added f projector. That projector was set by agreement with VASP, so a repeat in VASP isn't wholly independent.", "caveats": ["The learned potential treated Nd as La. DFT has Nd with its 4f shell in the core, so the edges leave out any 4f levels.", "By our own rule, a cell is partly crystallised if its cations' strongest Bragg peak is over half a perfect crystal's. Glassy ones have 0.15 to 0.4 of it, and some lie between.", "The hybrid's gaps of these glasses can miss those of real films by about 2 eV either way. Silica's is 9.9 eV against a measured 8.9 (Afanas'ev and Stesmans, 2000), and MgO's barriers on GaN are 2.3 eV for holes and 0.1 for electrons, against a measured 1.2 and 2.8 (Supardan and colleagues, 2019)."], "against_photoemission": "This very pair wasn't compared. In the check's TiO₂ on GaN, the insulator's conduction edge over the channel's valence edge is 0.53 eV above one group's measured value, and the barrier for holes is 0.34 eV above one group's measured value. This design may miss by another amount.", "quench_ps": 13.8, "partly_crystallised": false, "strongest_bragg_peak_of_the_cations": 0.287, "barriers_ev": {"electrons": 0.827, "holes": 0.788}, "r2scan_gap_at_one_k_point_ev": 2.423, "largest_force_left_ev_angstrom": 0.152, "structure_from_learned_potential": {"lattice_angstrom": [[9.567, 5.524, 0.0], [-9.567, 5.524, 0.0], [0.0, 0.0, 46.302]], "sites_fractional": [["Ga", 0.995, 0.4941, 0.6053], ["Ga", 0.1606, 0.827, 0.6063], ["Ga", 0.9947, 0.993, 0.6064], ["Ga", 0.1644, 0.3272, 0.6066], ["Ga", 0.3308, 0.6629, 0.605], ["Ga", 0.3298, 0.1639, 0.6058], ["Ga", 0.4957, 0.4976, 0.6052], ["Ga", 0.6613, 0.8323, 0.6059], ["Ga", 0.4954, 0.9977, 0.6054], ["Ga", 0.6614, 0.3303, 0.6044], ["Ga", 0.8237, 0.6584, 0.6037], ["Ga", 0.8282, 0.1639, 0.606], ["N", 0.1627, 0.6616, 0.5926], ["N", 0.3271, 0.9949, 0.5926], ["N", 0.1612, 0.1588, 0.5923], ["N", 0.3282, 0.4943, 0.5918], ["N", 0.4956, 0.8323, 0.5915], ["N", 0.4955, 0.3316, 0.5913], ["N", 0.6605, 0.666, 0.5917], ["N", 0.8303, 0.9975, 0.5927], ["N", 0.6624, 0.1638, 0.5914], ["N", 0.8291, 0.4957, 0.591], ["N", 0.9933, 0.8269, 0.5918], ["N", 0.9984, 0.3276, 0.5923], ["Ga", 0.1661, 0.6661, 0.5501], ["Ga", 0.3326, 0.9994, 0.5501], ["Ga", 0.1659, 0.1656, 0.5501], ["Ga", 0.3324, 0.4989, 0.5498], ["Ga", 0.4996, 0.8335, 0.5497], ["Ga", 0.4993, 0.3331, 0.5496], ["Ga", 0.6656, 0.6669, 0.5496], ["Ga", 0.8332, 0.9998, 0.5502], ["Ga", 0.6664, 0.1663, 0.5496], ["Ga", 0.8329, 0.4994, 0.5493], ["Ga", 0.9995, 0.8331, 0.5499], ["Ga", 0.0002, 0.3323, 0.5502], ["N", 0.0, 0.5, 0.5361], ["N", 0.1667, 0.8333, 0.5361], ["N", 0.0, 0.0, 0.5361], ["N", 0.1667, 0.3333, 0.5361], ["N", 0.3333, 0.6667, 0.5361], ["N", 0.3333, 0.1667, 0.5361], ["N", 0.5, 0.5, 0.5361], ["N", 0.6667, 0.8333, 0.5361], ["N", 0.5, 0.0, 0.5361], ["N", 0.6667, 0.3333, 0.5361], ["N", 0.8333, 0.6667, 0.5361], ["N", 0.8333, 0.1667, 0.5361], ["Ga", 0.0, 0.5, 0.4938], ["Ga", 0.1667, 0.8333, 0.4938], ["Ga", 0.0, 0.0, 0.4938], ["Ga", 0.1667, 0.3333, 0.4938], ["Ga", 0.3333, 0.6667, 0.4938], ["Ga", 0.3333, 0.1667, 0.4938], ["Ga", 0.5, 0.5, 0.4938], ["Ga", 0.6667, 0.8333, 0.4938], ["Ga", 0.5, 0.0, 0.4938], ["Ga", 0.6667, 0.3333, 0.4938], ["Ga", 0.8333, 0.6667, 0.4938], ["Ga", 0.8333, 0.1667, 0.4938], ["N", 0.1667, 0.6667, 0.48], ["N", 0.3333, 1.0, 0.48], ["N", 0.1667, 0.1667, 0.48], ["N", 0.3333, 0.5, 0.48], ["N", 0.5, 0.8333, 0.48], ["N", 0.5, 0.3333, 0.48], ["N", 0.6667, 0.6667, 0.48], ["N", 0.8333, 1.0, 0.48], ["N", 0.6667, 0.1667, 0.48], ["N", 0.8333, 0.5, 0.48], ["N", 0.0, 0.8333, 0.48], ["N", 1.0, 0.3333, 0.48], ["Ga", 0.1667, 0.6667, 0.4377], ["Ga", 0.3333, 1.0, 0.4377], ["Ga", 0.1667, 0.1667, 0.4377], ["Ga", 0.3333, 0.5, 0.4377], ["Ga", 0.5, 0.8333, 0.4377], ["Ga", 0.5, 0.3333, 0.4377], ["Ga", 0.6667, 0.6667, 0.4377], ["Ga", 0.8333, 1.0, 0.4377], ["Ga", 0.6667, 0.1667, 0.4377], ["Ga", 0.8333, 0.5, 0.4377], ["Ga", 0.0, 0.8333, 0.4377], ["Ga", 1.0, 0.3333, 0.4377], ["N", 0.0, 0.5, 0.4239], ["N", 0.1667, 0.8333, 0.4239], ["N", 0.0, 0.0, 0.4239], ["N", 0.1667, 0.3333, 0.4239], ["N", 0.3333, 0.6667, 0.4239], ["N", 0.3333, 0.1667, 0.4239], ["N", 0.5, 0.5, 0.4239], ["N", 0.6667, 0.8333, 0.4239], ["N", 0.5, 0.0, 0.4239], ["N", 0.6667, 0.3333, 0.4239], ["N", 0.8333, 0.6667, 0.4239], ["N", 0.8333, 0.1667, 0.4239], ["Ga", 0.0, 0.5, 0.3816], ["Ga", 0.1667, 0.8333, 0.3816], ["Ga", 0.0, 0.0, 0.3816], ["Ga", 0.1667, 0.3333, 0.3816], ["Ga", 0.3333, 0.6667, 0.3816], ["Ga", 0.3333, 0.1667, 0.3816], ["Ga", 0.5, 0.5, 0.3816], ["Ga", 0.6667, 0.8333, 0.3816], ["Ga", 0.5, 0.0, 0.3816], ["Ga", 0.6667, 0.3333, 0.3816], ["Ga", 0.8333, 0.6667, 0.3816], ["Ga", 0.8333, 0.1667, 0.3816], ["N", 0.1667, 0.6667, 0.3678], ["N", 0.3333, 1.0, 0.3678], ["N", 0.1667, 0.1667, 0.3678], ["N", 0.3333, 0.5, 0.3678], ["N", 0.5, 0.8333, 0.3678], ["N", 0.5, 0.3333, 0.3678], ["N", 0.6667, 0.6667, 0.3678], ["N", 0.8333, 1.0, 0.3678], ["N", 0.6667, 0.1667, 0.3678], ["N", 0.8333, 0.5, 0.3678], ["N", 0.0, 0.8333, 0.3678], ["N", 1.0, 0.3333, 0.3678], ["H", 0.3333, 1.0, 0.3457], ["H", 0.1667, 0.1667, 0.3457], ["H", 0.3333, 0.5, 0.3457], ["H", 0.5, 0.8333, 0.3457], ["H", 0.6667, 0.6667, 0.3457], ["H", 0.6667, 0.1667, 0.3457], ["H", 0.8333, 0.5, 0.3457], ["H", 0.0, 0.8333, 0.3457], ["H", 1.0, 0.3333, 0.3457], ["Ga", 0.999, 0.4972, 0.0009], ["Ga", 0.1648, 0.8272, 0.999], ["Ga", 0.9986, 0.0012, 0.9999], ["Ga", 0.1677, 0.3332, 0.9996], ["Ga", 0.3289, 0.6619, 0.0021], ["Ga", 0.3325, 0.1639, 0.0008], ["Ga", 0.5004, 0.4957, 0.0023], ["Ga", 0.6605, 0.8265, 0.0002], ["Ga", 0.4981, 0.9913, 0.9994], ["Ga", 0.6625, 0.3278, 0.9993], ["Ga", 0.8305, 0.666, 0.9999], ["Ga", 0.8337, 0.1659, 0.0015], ["N", 0.1639, 0.664, 0.0152], ["N", 0.3322, 0.995, 0.0127], ["N", 0.1653, 0.1656, 0.0137], ["N", 0.3326, 0.4962, 0.014], ["N", 0.4969, 0.8275, 0.015], ["N", 0.499, 0.3289, 0.0151], ["N", 0.6656, 0.6645, 0.015], ["N", 0.8288, 0.9948, 0.0132], ["N", 0.6641, 0.1616, 0.0133], ["N", 0.8299, 0.4975, 0.0127], ["N", 0.9998, 0.8339, 0.0127], ["N", 0.0011, 0.3315, 0.0144], ["Ga", 0.1664, 0.6668, 0.0566], ["Ga", 0.3334, 0.999, 0.0555], ["Ga", 0.1667, 0.1669, 0.056], ["Ga", 0.3331, 0.4993, 0.0564], ["Ga", 0.5, 0.833, 0.0565], ["Ga", 0.5002, 0.3326, 0.0566], ["Ga", 0.6669, 0.6668, 0.0566], ["Ga", 0.8328, 0.9989, 0.056], ["Ga", 0.666, 0.166, 0.0558], ["Ga", 0.8326, 0.4997, 0.0556], ["Ga", 0.0005, 0.8336, 0.0555], ["Ga", 0.0007, 0.3335, 0.0563], ["N", 0.0, 0.5, 0.0699], ["N", 0.1667, 0.8333, 0.0699], ["N", 0.0, 0.0, 0.0699], ["N", 0.1667, 0.3333, 0.0699], ["N", 0.3333, 0.6667, 0.0699], ["N", 0.3333, 0.1667, 0.0699], ["N", 0.5, 0.5, 0.0699], ["N", 0.6667, 0.8333, 0.0699], ["N", 0.5, 0.0, 0.0699], ["N", 0.6667, 0.3333, 0.0699], ["N", 0.8333, 0.6667, 0.0699], ["N", 0.8333, 0.1667, 0.0699], ["Ga", 0.0, 0.5, 0.1122], ["Ga", 0.1667, 0.8333, 0.1122], ["Ga", 0.0, 0.0, 0.1122], ["Ga", 0.1667, 0.3333, 0.1122], ["Ga", 0.3333, 0.6667, 0.1122], ["Ga", 0.3333, 0.1667, 0.1122], ["Ga", 0.5, 0.5, 0.1122], ["Ga", 0.6667, 0.8333, 0.1122], ["Ga", 0.5, 0.0, 0.1122], ["Ga", 0.6667, 0.3333, 0.1122], ["Ga", 0.8333, 0.6667, 0.1122], ["Ga", 0.8333, 0.1667, 0.1122], ["N", 0.1667, 0.6667, 0.126], ["N", 0.3333, 1.0, 0.126], ["N", 0.1667, 0.1667, 0.126], ["N", 0.3333, 0.5, 0.126], ["N", 0.5, 0.8333, 0.126], ["N", 0.5, 0.3333, 0.126], ["N", 0.6667, 0.6667, 0.126], ["N", 0.8333, 1.0, 0.126], ["N", 0.6667, 0.1667, 0.126], ["N", 0.8333, 0.5, 0.126], ["N", 0.0, 0.8333, 0.126], ["N", 1.0, 0.3333, 0.126], ["Ga", 0.1667, 0.6667, 0.1683], ["Ga", 0.3333, 1.0, 0.1683], ["Ga", 0.1667, 0.1667, 0.1683], ["Ga", 0.3333, 0.5, 0.1683], ["Ga", 0.5, 0.8333, 0.1683], ["Ga", 0.5, 0.3333, 0.1683], ["Ga", 0.6667, 0.6667, 0.1683], ["Ga", 0.8333, 1.0, 0.1683], ["Ga", 0.6667, 0.1667, 0.1683], ["Ga", 0.8333, 0.5, 0.1683], ["Ga", 0.0, 0.8333, 0.1683], ["Ga", 1.0, 0.3333, 0.1683], ["N", 0.0, 0.5, 0.1821], ["N", 0.1667, 0.8333, 0.1821], ["N", 0.0, 0.0, 0.1821], ["N", 0.1667, 0.3333, 0.1821], ["N", 0.3333, 0.6667, 0.1821], ["N", 0.3333, 0.1667, 0.1821], ["N", 0.5, 0.5, 0.1821], ["N", 0.6667, 0.8333, 0.1821], ["N", 0.5, 0.0, 0.1821], ["N", 0.6667, 0.3333, 0.1821], ["N", 0.8333, 0.6667, 0.1821], ["N", 0.8333, 0.1667, 0.1821], ["Ga", 0.0, 0.5, 0.2244], ["Ga", 0.1667, 0.8333, 0.2244], ["Ga", 0.0, 0.0, 0.2244], ["Ga", 0.1667, 0.3333, 0.2244], ["Ga", 0.3333, 0.6667, 0.2244], ["Ga", 0.3333, 0.1667, 0.2244], ["Ga", 0.5, 0.5, 0.2244], ["Ga", 0.6667, 0.8333, 0.2244], ["Ga", 0.5, 0.0, 0.2244], ["Ga", 0.6667, 0.3333, 0.2244], ["Ga", 0.8333, 0.6667, 0.2244], ["Ga", 0.8333, 0.1667, 0.2244], ["N", 0.1667, 0.6667, 0.2382], ["N", 0.3333, 1.0, 0.2382], ["N", 0.1667, 0.1667, 0.2382], ["N", 0.3333, 0.5, 0.2382], ["N", 0.5, 0.8333, 0.2382], ["N", 0.5, 0.3333, 0.2382], ["N", 0.6667, 0.6667, 0.2382], ["N", 0.8333, 1.0, 0.2382], ["N", 0.6667, 0.1667, 0.2382], ["N", 0.8333, 0.5, 0.2382], ["N", 0.0, 0.8333, 0.2382], ["N", 1.0, 0.3333, 0.2382], ["H", 0.3333, 1.0, 0.2602], ["H", 0.1667, 0.1667, 0.2602], ["H", 0.3333, 0.5, 0.2602], ["H", 0.5, 0.8333, 0.2602], ["H", 0.6667, 0.6667, 0.2602], ["H", 0.6667, 0.1667, 0.2602], ["H", 0.8333, 0.5, 0.2602], ["H", 0.0, 0.8333, 0.2602], ["H", 1.0, 0.3333, 0.2602], ["O", 0.1011, 0.2734, 0.9067], ["Ti", 0.9709, 0.7964, 0.6602], ["O", 0.4636, 0.4477, 0.8245], ["O", 0.1832, 0.5333, 0.9116], ["O", 0.3773, 0.3581, 0.9145], ["Ti", 0.4849, 0.3111, 0.9407], ["O", 0.5996, 0.6351, 0.7855], ["Ti", 0.9892, 0.1706, 0.9403], ["O", 0.8199, 0.0395, 0.856], ["O", 0.8582, 0.0787, 0.9091], ["Ti", 0.4789, 0.1503, 0.6688], ["O", 0.3727, 0.019, 0.8552], ["O", 0.321, 0.7963, 0.9167], ["O", 0.5053, 0.8164, 0.6937], ["Ti", 0.6356, 0.9767, 0.6686], ["Ti", 0.0533, 0.6891, 0.7982], ["Ti", 0.3479, 0.0404, 0.8172], ["O", 0.3436, 0.1849, 0.9615], ["O", 0.7874, 0.4931, 0.8692], ["Ti", 0.2418, 0.5962, 0.7431], ["O", 0.6221, 0.7853, 0.9605], ["O", 0.3423, 0.4908, 0.6877], ["O", 0.9979, 0.6441, 0.9137], ["Ti", 0.452, 0.7846, 0.9377], ["O", 0.723, 0.8242, 0.7404], ["O", 0.5071, 0.507, 0.6456], ["Nd", 0.5181, 0.2268, 0.7397], ["Ti", 0.8927, 0.9739, 0.7589], ["Ti", 0.1381, 0.6378, 0.9382], ["O", 0.3112, 0.654, 0.962], ["Ti", 0.605, 0.6343, 0.7357], ["O", 0.1253, 0.8072, 0.6454], ["O", 0.3544, 0.8149, 0.7473], ["O", 0.171, 0.0169, 0.8969], ["Nd", 0.1828, 0.881, 0.7241], ["O", 0.5915, 0.038, 0.7358], ["O", 0.5526, 0.8442, 0.7772], ["O", 0.0527, 0.0072, 0.7412], ["O", 0.3556, 0.6575, 0.6438], ["O", 0.8068, 0.6468, 0.6443], ["O", 0.4901, 0.1893, 0.9106], ["O", 0.9543, 0.4497, 0.6433], ["O", 0.6292, 0.6228, 0.6948], ["O", 0.1769, 0.2991, 0.6457], ["O", 0.5001, 0.0136, 0.6458], ["O", 0.1021, 0.4127, 0.7512], ["Ti", 0.5345, 0.8572, 0.7358], ["Ti", 0.3828, 0.8257, 0.7914], ["Nd", 0.9, 0.5317, 0.7313], ["O", 0.4343, 0.6309, 0.7379], ["O", 0.9263, 0.6631, 0.8241], ["O", 0.2255, 0.8533, 0.808], ["Ti", 0.5057, 0.4265, 0.7871], ["O", 0.0303, 0.0688, 0.7907], ["Nd", 1.0, 0.1473, 0.68], ["O", 0.9161, 0.2259, 0.8014], ["O", 0.1079, 0.6219, 0.8523], ["O", 0.8055, 0.155, 0.646], ["O", 0.9628, 0.4825, 0.8032], ["O", 0.6542, 0.3292, 0.6444], ["O", 0.6426, 0.8442, 0.6457], ["O", 0.0756, 0.1917, 0.8475], ["Ti", 0.8172, 0.331, 0.6659], ["Ti", 0.9221, 0.0899, 0.8191], ["O", 0.6325, 0.7546, 0.8528], ["O", 0.6343, 0.2997, 0.96], ["Ti", 0.0685, 0.4021, 0.7899], ["O", 0.5195, 0.4901, 0.9625], ["O", 0.2172, 0.207, 0.6964], ["O", 0.1415, 0.634, 0.7188], ["O", 0.7887, 0.47, 0.6877], ["Nd", 0.6591, 0.1285, 0.9274], ["O", 0.6598, 0.4955, 0.9183], ["Ti", 0.2096, 0.1413, 0.7715], ["O", 0.3681, 0.2641, 0.8626], ["Ti", 0.8225, 0.4888, 0.9077], ["O", 0.2063, 0.3916, 0.807], ["O", 0.7677, 0.0194, 0.6955], ["O", 0.7859, 0.9165, 0.8011], ["Ti", 0.9338, 0.5081, 0.8441], ["O", 0.9349, 0.3391, 0.859], ["O", 0.916, 0.3086, 0.6972], ["Nd", 0.3233, 0.6921, 0.8709], ["O", 0.2739, 0.157, 0.8102], ["O", 0.4289, 0.7517, 0.8223], ["O", 0.5049, 0.334, 0.688], ["O", 0.9737, 0.7753, 0.6977], ["O", 0.7605, 0.7755, 0.9066], ["Ti", 0.4647, 0.6483, 0.6701], ["O", 0.5675, 0.3129, 0.7893], ["Ti", 0.7185, 0.8871, 0.8831], ["Ti", 0.3274, 0.3264, 0.6711], ["O", 0.2059, 0.6297, 0.7823], ["O", 0.4604, 0.6239, 0.9179], ["O", 0.812, 0.6926, 0.9604], ["O", 0.1462, 0.7995, 0.9596], ["O", 0.8564, 0.1809, 0.9614], ["O", 0.7609, 0.3034, 0.7437], ["O", 0.4766, 0.018, 0.7981], ["O", 0.1646, 0.3334, 0.9585], ["Ti", 0.2673, 0.4326, 0.9246], ["O", 0.003, 0.0321, 0.9592], ["O", 0.3514, 0.3167, 0.7616], ["O", 0.8305, 0.3376, 0.9113], ["O", 0.6348, 0.494, 0.7457], ["O", 0.3122, 0.4715, 0.865], ["O", 0.5098, 0.9525, 0.9604], ["Ti", 0.6501, 0.6528, 0.9409], ["O", 0.3755, 0.0558, 0.6987], ["O", 0.649, 0.1711, 0.688], ["O", 0.2977, 0.0501, 0.761], ["O", 0.8798, 0.1159, 0.7451], ["O", 0.5789, 0.8955, 0.9008], ["O", 0.0184, 0.5068, 0.9618], ["Nd", 0.5548, 0.51, 0.8735], ["Ti", 0.6074, 0.7684, 0.8088], ["Ti", 0.9657, 0.2146, 0.8761], ["O", 0.3542, 0.1822, 0.6454], ["Ti", 0.2735, 0.3372, 0.8389], ["O", 0.979, 0.9624, 0.6469], ["Ti", 0.6531, 0.498, 0.6712], ["Ti", 0.3427, 0.1192, 0.884], ["O", 0.0072, 0.723, 0.7634], ["Ti", 0.7761, 0.1736, 0.7229], ["Nd", 0.0179, 0.8618, 0.9279]]}, "structure_after_r2scan": {"lattice_angstrom": [[9.567, 5.524, 0.0], [-9.567, 5.524, 0.0], [0.0, 0.0, 46.302]], "sites_fractional": [["Ga", 0.9984, 0.4974, 0.6052], ["Ga", 0.1645, 0.831, 0.606], ["Ga", 0.9984, 0.9967, 0.6069], ["Ga", 0.1689, 0.3315, 0.6066], ["Ga", 0.3345, 0.6662, 0.6057], ["Ga", 0.3338, 0.1677, 0.6064], ["Ga", 0.5002, 0.5014, 0.6056], ["Ga", 0.6649, 0.8359, 0.6063], ["Ga", 0.4989, 0.001, 0.6059], ["Ga", 0.665, 0.3336, 0.6047], ["Ga", 0.8284, 0.6627, 0.6044], ["Ga", 0.8318, 0.1675, 0.6059], ["N", 0.1665, 0.6649, 0.5927], ["N", 0.3313, 0.9992, 0.5928], ["N", 0.1651, 0.1623, 0.5926], ["N", 0.3328, 0.4984, 0.592], ["N", 0.499, 0.8356, 0.5918], ["N", 0.499, 0.3348, 0.5916], ["N", 0.6649, 0.6697, 0.592], ["N", 0.8338, 0.0007, 0.5928], ["N", 0.6656, 0.1669, 0.5916], ["N", 0.8323, 0.4993, 0.5912], ["N", 0.9968, 0.8308, 0.592], ["N", 0.002, 0.331, 0.5923], ["Ga", 0.1668, 0.6665, 0.5502], ["Ga", 0.3332, 0.0001, 0.5503], ["Ga", 0.1664, 0.1659, 0.5504], ["Ga", 0.3331, 0.4995, 0.55], ["Ga", 0.5, 0.8339, 0.55], ["Ga", 0.4997, 0.3336, 0.5498], ["Ga", 0.6663, 0.6673, 0.5499], ["Ga", 0.8337, 0.0001, 0.5504], ["Ga", 0.6666, 0.1666, 0.5498], ["Ga", 0.8332, 0.4999, 0.5495], ["Ga", 0.9997, 0.8335, 0.55], ["Ga", 0.0006, 0.3327, 0.5502], ["N", 0.0, 0.5, 0.5361], ["N", 0.1667, 0.8333, 0.5361], ["N", 0.0, 0.0, 0.5361], ["N", 0.1667, 0.3333, 0.5361], ["N", 0.3333, 0.6667, 0.5361], ["N", 0.3333, 0.1667, 0.5361], ["N", 0.5, 0.5, 0.5361], ["N", 0.6667, 0.8333, 0.5361], ["N", 0.5, 0.0, 0.5361], ["N", 0.6667, 0.3333, 0.5361], ["N", 0.8333, 0.6667, 0.5361], ["N", 0.8333, 0.1667, 0.5361], ["Ga", 0.0, 0.5, 0.4938], ["Ga", 0.1667, 0.8333, 0.4938], ["Ga", 0.0, 0.0, 0.4938], ["Ga", 0.1667, 0.3333, 0.4938], ["Ga", 0.3333, 0.6667, 0.4938], ["Ga", 0.3333, 0.1667, 0.4938], ["Ga", 0.5, 0.5, 0.4938], ["Ga", 0.6667, 0.8333, 0.4938], ["Ga", 0.5, 0.0, 0.4938], ["Ga", 0.6667, 0.3333, 0.4938], ["Ga", 0.8333, 0.6667, 0.4938], ["Ga", 0.8333, 0.1667, 0.4938], ["N", 0.1667, 0.6667, 0.48], ["N", 0.3333, 1.0, 0.48], ["N", 0.1667, 0.1667, 0.48], ["N", 0.3333, 0.5, 0.48], ["N", 0.5, 0.8333, 0.48], ["N", 0.5, 0.3333, 0.48], ["N", 0.6667, 0.6667, 0.48], ["N", 0.8333, 1.0, 0.48], ["N", 0.6667, 0.1667, 0.48], ["N", 0.8333, 0.5, 0.48], ["N", 0.0, 0.8333, 0.48], ["N", 1.0, 0.3333, 0.48], ["Ga", 0.1667, 0.6667, 0.4377], ["Ga", 0.3333, 1.0, 0.4377], ["Ga", 0.1667, 0.1667, 0.4377], ["Ga", 0.3333, 0.5, 0.4377], ["Ga", 0.5, 0.8333, 0.4377], ["Ga", 0.5, 0.3333, 0.4377], ["Ga", 0.6667, 0.6667, 0.4377], ["Ga", 0.8333, 1.0, 0.4377], ["Ga", 0.6667, 0.1667, 0.4377], ["Ga", 0.8333, 0.5, 0.4377], ["Ga", 0.0, 0.8333, 0.4377], ["Ga", 1.0, 0.3333, 0.4377], ["N", 0.0, 0.5, 0.4239], ["N", 0.1667, 0.8333, 0.4239], ["N", 0.0, 0.0, 0.4239], ["N", 0.1667, 0.3333, 0.4239], ["N", 0.3333, 0.6667, 0.4239], ["N", 0.3333, 0.1667, 0.4239], ["N", 0.5, 0.5, 0.4239], ["N", 0.6667, 0.8333, 0.4239], ["N", 0.5, 0.0, 0.4239], ["N", 0.6667, 0.3333, 0.4239], ["N", 0.8333, 0.6667, 0.4239], ["N", 0.8333, 0.1667, 0.4239], ["Ga", 0.0, 0.5, 0.3816], ["Ga", 0.1667, 0.8333, 0.3816], ["Ga", 0.0, 0.0, 0.3816], ["Ga", 0.1667, 0.3333, 0.3816], ["Ga", 0.3333, 0.6667, 0.3816], ["Ga", 0.3333, 0.1667, 0.3816], ["Ga", 0.5, 0.5, 0.3816], ["Ga", 0.6667, 0.8333, 0.3816], ["Ga", 0.5, 0.0, 0.3816], ["Ga", 0.6667, 0.3333, 0.3816], ["Ga", 0.8333, 0.6667, 0.3816], ["Ga", 0.8333, 0.1667, 0.3816], ["N", 0.1667, 0.6667, 0.3678], ["N", 0.3333, 1.0, 0.3678], ["N", 0.1667, 0.1667, 0.3678], ["N", 0.3333, 0.5, 0.3678], ["N", 0.5, 0.8333, 0.3678], ["N", 0.5, 0.3333, 0.3678], ["N", 0.6667, 0.6667, 0.3678], ["N", 0.8333, 1.0, 0.3678], ["N", 0.6667, 0.1667, 0.3678], ["N", 0.8333, 0.5, 0.3678], ["N", 0.0, 0.8333, 0.3678], ["N", 1.0, 0.3333, 0.3678], ["H", 0.3333, 1.0, 0.3457], ["H", 0.1667, 0.1667, 0.3457], ["H", 0.3333, 0.5, 0.3457], ["H", 0.5, 0.8333, 0.3457], ["H", 0.6667, 0.6667, 0.3457], ["H", 0.6667, 0.1667, 0.3457], ["H", 0.8333, 0.5, 0.3457], ["H", 0.0, 0.8333, 0.3457], ["H", 1.0, 0.3333, 0.3457], ["Ga", 0.0024, 0.5016, 0.0003], ["Ga", 0.1674, 0.8317, 0.9988], ["Ga", 0.0, 0.0044, 0.9999], ["Ga", 0.1693, 0.3364, 0.9998], ["Ga", 0.3318, 0.6664, 0.0016], ["Ga", 0.3349, 0.1688, 0.0006], ["Ga", 0.5032, 0.5001, 0.0019], ["Ga", 0.6627, 0.8304, 0.0004], ["Ga", 0.5018, 0.9962, 0.9988], ["Ga", 0.6643, 0.3313, 0.9993], ["Ga", 0.8327, 0.6701, 0.9995], ["Ga", 0.8352, 0.1695, 0.0013], ["N", 0.1669, 0.6683, 0.0149], ["N", 0.3353, 0.9998, 0.0124], ["N", 0.1668, 0.1686, 0.0138], ["N", 0.3348, 0.5001, 0.0138], ["N", 0.499, 0.8318, 0.0148], ["N", 0.5014, 0.3333, 0.0152], ["N", 0.668, 0.6682, 0.015], ["N", 0.831, 0.9988, 0.0133], ["N", 0.6664, 0.1654, 0.0135], ["N", 0.8328, 0.5013, 0.0124], ["N", 0.0019, 0.8374, 0.0127], ["N", 0.0028, 0.3353, 0.0143], ["Ga", 0.1666, 0.6672, 0.0564], ["Ga", 0.3338, 0.9996, 0.0552], ["Ga", 0.1668, 0.1671, 0.0559], ["Ga", 0.3334, 0.4999, 0.0561], ["Ga", 0.5, 0.8335, 0.0563], ["Ga", 0.5005, 0.3332, 0.0565], ["Ga", 0.6672, 0.6671, 0.0565], ["Ga", 0.8329, 0.9995, 0.0559], ["Ga", 0.6661, 0.1663, 0.0557], ["Ga", 0.8329, 0.5002, 0.0553], ["Ga", 0.0005, 0.8339, 0.0554], ["Ga", 0.0008, 0.334, 0.0562], ["N", 0.0, 0.5, 0.0699], ["N", 0.1667, 0.8333, 0.0699], ["N", 0.0, 0.0, 0.0699], ["N", 0.1667, 0.3333, 0.0699], ["N", 0.3333, 0.6667, 0.0699], ["N", 0.3333, 0.1667, 0.0699], ["N", 0.5, 0.5, 0.0699], ["N", 0.6667, 0.8333, 0.0699], ["N", 0.5, 0.0, 0.0699], ["N", 0.6667, 0.3333, 0.0699], ["N", 0.8333, 0.6667, 0.0699], ["N", 0.8333, 0.1667, 0.0699], ["Ga", 0.0, 0.5, 0.1122], ["Ga", 0.1667, 0.8333, 0.1122], ["Ga", 0.0, 0.0, 0.1122], ["Ga", 0.1667, 0.3333, 0.1122], ["Ga", 0.3333, 0.6667, 0.1122], ["Ga", 0.3333, 0.1667, 0.1122], ["Ga", 0.5, 0.5, 0.1122], ["Ga", 0.6667, 0.8333, 0.1122], ["Ga", 0.5, 0.0, 0.1122], ["Ga", 0.6667, 0.3333, 0.1122], ["Ga", 0.8333, 0.6667, 0.1122], ["Ga", 0.8333, 0.1667, 0.1122], ["N", 0.1667, 0.6667, 0.126], ["N", 0.3333, 1.0, 0.126], ["N", 0.1667, 0.1667, 0.126], ["N", 0.3333, 0.5, 0.126], ["N", 0.5, 0.8333, 0.126], ["N", 0.5, 0.3333, 0.126], ["N", 0.6667, 0.6667, 0.126], ["N", 0.8333, 1.0, 0.126], ["N", 0.6667, 0.1667, 0.126], ["N", 0.8333, 0.5, 0.126], ["N", 0.0, 0.8333, 0.126], ["N", 1.0, 0.3333, 0.126], ["Ga", 0.1667, 0.6667, 0.1683], ["Ga", 0.3333, 1.0, 0.1683], ["Ga", 0.1667, 0.1667, 0.1683], ["Ga", 0.3333, 0.5, 0.1683], ["Ga", 0.5, 0.8333, 0.1683], ["Ga", 0.5, 0.3333, 0.1683], ["Ga", 0.6667, 0.6667, 0.1683], ["Ga", 0.8333, 1.0, 0.1683], ["Ga", 0.6667, 0.1667, 0.1683], ["Ga", 0.8333, 0.5, 0.1683], ["Ga", 0.0, 0.8333, 0.1683], ["Ga", 1.0, 0.3333, 0.1683], ["N", 0.0, 0.5, 0.1821], ["N", 0.1667, 0.8333, 0.1821], ["N", 0.0, 0.0, 0.1821], ["N", 0.1667, 0.3333, 0.1821], ["N", 0.3333, 0.6667, 0.1821], ["N", 0.3333, 0.1667, 0.1821], ["N", 0.5, 0.5, 0.1821], ["N", 0.6667, 0.8333, 0.1821], ["N", 0.5, 0.0, 0.1821], ["N", 0.6667, 0.3333, 0.1821], ["N", 0.8333, 0.6667, 0.1821], ["N", 0.8333, 0.1667, 0.1821], ["Ga", 0.0, 0.5, 0.2244], ["Ga", 0.1667, 0.8333, 0.2244], ["Ga", 0.0, 0.0, 0.2244], ["Ga", 0.1667, 0.3333, 0.2244], ["Ga", 0.3333, 0.6667, 0.2244], ["Ga", 0.3333, 0.1667, 0.2244], ["Ga", 0.5, 0.5, 0.2244], ["Ga", 0.6667, 0.8333, 0.2244], ["Ga", 0.5, 0.0, 0.2244], ["Ga", 0.6667, 0.3333, 0.2244], ["Ga", 0.8333, 0.6667, 0.2244], ["Ga", 0.8333, 0.1667, 0.2244], ["N", 0.1667, 0.6667, 0.2382], ["N", 0.3333, 1.0, 0.2382], ["N", 0.1667, 0.1667, 0.2382], ["N", 0.3333, 0.5, 0.2382], ["N", 0.5, 0.8333, 0.2382], ["N", 0.5, 0.3333, 0.2382], ["N", 0.6667, 0.6667, 0.2382], ["N", 0.8333, 1.0, 0.2382], ["N", 0.6667, 0.1667, 0.2382], ["N", 0.8333, 0.5, 0.2382], ["N", 0.0, 0.8333, 0.2382], ["N", 1.0, 0.3333, 0.2382], ["H", 0.3333, 1.0, 0.2602], ["H", 0.1667, 0.1667, 0.2602], ["H", 0.3333, 0.5, 0.2602], ["H", 0.5, 0.8333, 0.2602], ["H", 0.6667, 0.6667, 0.2602], ["H", 0.6667, 0.1667, 0.2602], ["H", 0.8333, 0.5, 0.2602], ["H", 0.0, 0.8333, 0.2602], ["H", 1.0, 0.3333, 0.2602], ["O", 0.1095, 0.2813, 0.9073], ["Ti", 0.9826, 0.8069, 0.661], ["O", 0.4807, 0.4529, 0.8242], ["O", 0.1965, 0.5444, 0.9116], ["O", 0.3862, 0.3725, 0.9144], ["Ti", 0.4906, 0.3196, 0.9406], ["O", 0.6183, 0.6461, 0.7863], ["Ti", 0.9923, 0.1772, 0.9406], ["O", 0.8372, 0.044, 0.8561], ["O", 0.8642, 0.0951, 0.909], ["Ti", 0.4873, 0.158, 0.6693], ["O", 0.3663, 0.0134, 0.8578], ["O", 0.3297, 0.8057, 0.9165], ["O", 0.5202, 0.8281, 0.6945], ["Ti", 0.6453, 0.9856, 0.6692], ["Ti", 0.0678, 0.6931, 0.7974], ["Ti", 0.3565, 0.0413, 0.8194], ["O", 0.3469, 0.1994, 0.9618], ["O", 0.7994, 0.5076, 0.8687], ["Ti", 0.261, 0.6114, 0.7432], ["O", 0.6288, 0.7936, 0.9609], ["O", 0.3575, 0.5014, 0.6884], ["O", 0.0075, 0.6597, 0.9138], ["Ti", 0.4643, 0.7988, 0.9374], ["O", 0.7401, 0.8362, 0.7408], ["O", 0.5173, 0.5148, 0.6458], ["Nd", 0.5385, 0.2418, 0.7384], ["Ti", 0.9151, 0.9848, 0.7589], ["Ti", 0.1473, 0.6523, 0.9375], ["O", 0.3228, 0.6669, 0.9617], ["Ti", 0.6224, 0.646, 0.7354], ["O", 0.134, 0.8176, 0.6451], ["O", 0.3729, 0.8272, 0.7483], ["O", 0.1744, 0.0327, 0.8993], ["Nd", 0.2006, 0.8894, 0.7256], ["O", 0.6104, 0.0513, 0.7374], ["O", 0.5701, 0.8546, 0.7784], ["O", 0.0724, 0.0068, 0.7423], ["O", 0.3643, 0.6654, 0.6444], ["O", 0.8184, 0.6559, 0.645], ["O", 0.4944, 0.1949, 0.9113], ["O", 0.9617, 0.4576, 0.6434], ["O", 0.6431, 0.6356, 0.6945], ["O", 0.1852, 0.3104, 0.6458], ["O", 0.5087, 0.0212, 0.6462], ["O", 0.1048, 0.4319, 0.7502], ["Ti", 0.5533, 0.8703, 0.737], ["Ti", 0.4001, 0.8343, 0.793], ["Nd", 0.9296, 0.5377, 0.7285], ["O", 0.452, 0.6424, 0.7387], ["O", 0.9464, 0.6751, 0.8239], ["O", 0.2373, 0.8593, 0.8073], ["Ti", 0.5267, 0.4358, 0.7862], ["O", 0.0504, 0.0833, 0.7901], ["Nd", 0.0067, 0.1594, 0.6779], ["O", 0.9298, 0.2342, 0.8013], ["O", 0.124, 0.633, 0.856], ["O", 0.8145, 0.1629, 0.6461], ["O", 0.986, 0.4924, 0.8056], ["O", 0.6612, 0.3353, 0.6447], ["O", 0.6505, 0.8511, 0.6462], ["O", 0.0913, 0.204, 0.8472], ["Ti", 0.8246, 0.3387, 0.6659], ["Ti", 0.9405, 0.0997, 0.8187], ["O", 0.6423, 0.7594, 0.8546], ["O", 0.6358, 0.3042, 0.9602], ["Ti", 0.082, 0.409, 0.7893], ["O", 0.5264, 0.5, 0.9624], ["O", 0.2174, 0.2162, 0.6966], ["O", 0.1682, 0.6546, 0.7178], ["O", 0.7967, 0.477, 0.688], ["Nd", 0.6691, 0.1419, 0.9271], ["O", 0.6644, 0.5066, 0.9178], ["Ti", 0.2328, 0.1494, 0.7713], ["O", 0.3773, 0.2709, 0.8631], ["Ti", 0.8296, 0.5055, 0.9073], ["O", 0.2208, 0.3927, 0.8045], ["O", 0.7801, 0.0312, 0.6957], ["O", 0.8056, 0.9244, 0.8012], ["Ti", 0.9528, 0.5228, 0.8456], ["O", 0.9448, 0.3468, 0.8602], ["O", 0.9285, 0.3201, 0.6968], ["Nd", 0.3424, 0.7015, 0.8721], ["O", 0.2921, 0.1644, 0.8101], ["O", 0.4439, 0.7584, 0.8235], ["O", 0.5124, 0.3418, 0.6887], ["O", 0.9935, 0.7818, 0.6982], ["O", 0.7794, 0.7951, 0.908], ["Ti", 0.4766, 0.6595, 0.6704], ["O", 0.5911, 0.3255, 0.7881], ["Ti", 0.7296, 0.8973, 0.8834], ["Ti", 0.3336, 0.3336, 0.672], ["O", 0.2267, 0.639, 0.7828], ["O", 0.4778, 0.6412, 0.9167], ["O", 0.8189, 0.7011, 0.9603], ["O", 0.1532, 0.8118, 0.9593], ["O", 0.8568, 0.186, 0.9614], ["O", 0.7794, 0.3169, 0.7433], ["O", 0.493, 0.0238, 0.8031], ["O", 0.1649, 0.3385, 0.9591], ["Ti", 0.2691, 0.4378, 0.9251], ["O", 0.0037, 0.0356, 0.9592], ["O", 0.3718, 0.3242, 0.7607], ["O", 0.8351, 0.3552, 0.9129], ["O", 0.6481, 0.5036, 0.7453], ["O", 0.3255, 0.4835, 0.8632], ["O", 0.5225, 0.9671, 0.96], ["Ti", 0.6563, 0.6631, 0.9404], ["O", 0.3862, 0.0653, 0.6996], ["O", 0.6586, 0.1802, 0.6887], ["O", 0.3247, 0.0619, 0.7606], ["O", 0.9066, 0.1291, 0.744], ["O", 0.5911, 0.9128, 0.9009], ["O", 0.0309, 0.5204, 0.9615], ["Nd", 0.5555, 0.5157, 0.874], ["Ti", 0.6252, 0.778, 0.8094], ["Ti", 0.9779, 0.2219, 0.8758], ["O", 0.3608, 0.1885, 0.646], ["Ti", 0.2909, 0.3472, 0.8375], ["O", 0.9864, 0.973, 0.6476], ["Ti", 0.6623, 0.5072, 0.6716], ["Ti", 0.3445, 0.1242, 0.8853], ["O", 0.0217, 0.7201, 0.762], ["Ti", 0.7949, 0.1844, 0.7237], ["Nd", 0.0193, 0.8681, 0.9285]]}, "definitions": "The barrier for holes is the channel's valence edge less the insulator's, and that for electrons is the insulator's conduction edge less the channel's. By our own rule, the glass's valence edge passes over one filled level for every 20 anions, which in oxides usually puts it 0.2 to 0.7 eV under the highest, and with nitrogen can put it further. Its conduction edge passes over up to as many empty levels that are spread over fewer than ten atoms.", "run_times": ["r²SCAN and HSE06 on the channel's crystal in our DFT code (4 atoms): 11 s on 16 vCPUs (Intel Xeon).", "melt, quench and vibrations of the glass with PET-MAD, 6 runs (116 atoms): 944 to 1,471 s each on 4 vCPUs (Intel Xeon).", "r²SCAN relaxation of the glass in our DFT code, 6 runs (116 atoms): 334 to 1,720 s each on 16 vCPUs (AMD EPYC, Intel Xeon).", "levels of the glass in our DFT code, once with HSE06 and twice with dielectric-dependent PBE0, 6 runs (116 atoms): 330 to 519 s each on 16 vCPUs (AMD EPYC).", "melt and quench of the insulator on the channel with PET-MAD, 10 runs (293 atoms): 988 to 1,853 s each on 16 vCPUs (AMD EPYC, Intel Xeon).", "r²SCAN relaxation of the stack in our DFT code, 10 runs (383 atoms): 652 to 1,441 s each on 16 vCPUs (AMD EPYC, Intel Xeon)."]}